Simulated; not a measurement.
{"formula": "BaAg2Sn2", "space_group": "I4/mmm", "property": "electric field gradients and quadrupole couplings", "method": {"name": "r²SCAN", "program": "dft", "known_error": "In our tests on 74 crystals, 83 quadrupole couplings of various elements lay typically 10% from the measured ones, and within 25% four times in five, though small ones can be far off."}, "notes": ["The gradients are for atoms at rest. Vzz is the tensor's principal value of largest size. A coupling is the size of eQVzz/h, for the isotope's tabulated quadrupole moment Q (Stone, IAEA, INDC(NDS)-0833, 2021).", "Spin–orbit coupling is left out, which can move the gradients at and beside Sn. In our tests it moved some heavy elements' by next to nothing, and Bi's in Bi₂Se₃ by over half.", "The remaining notes are on the crystal's structure and ground state.", "A crystal with this formula and space group has been made, but this one began from another, predicted structure, and needn't have the same arrangement of atoms."], "caution": "Some of these results are doubtful; see the notes after them.", "structure": {"cell": {"a": 4.812, "c": 11.756}, "sites": [["Ba", "2a", 0, 0, 0], ["Ag", "4e", 0, 0, 0.3813], ["Sn", "4d", 0, 0.5, 0.25]], "relaxed_in": "r²SCAN", "starting_structure": "a calculated one from the Alexandria database"}, "values": {"sites": {"Ba": {"Vzz_1e21_V_per_m2": 3.96, "asymmetry": 0.0, "Vzz_axis": "along c", "isotope": "137Ba", "quadrupole_coupling_size_MHz": 22.6, "highest_NQR_line_MHz": 11.3}, "Ag": {"Vzz_1e21_V_per_m2": -1.2, "asymmetry": 0.0}, "Sn": {"Vzz_1e21_V_per_m2": -15.7, "asymmetry": 0.0}}}, "ground_state": {"method": "r²SCAN", "program": "dft", "energy_above_hull_meV_per_atom": 94, "magnetic_order": "none"}, "notes_on_the_results": {"notes": ["At Ag and Sn, a coarser mesh of k-points may change the gradient by up to a quarter, or by 0.04 × 10²¹ V/m² where it is small.", "The remaining notes are on the crystal's structure and ground state.", "The crystal lies 94 meV per atom above another structure of this formula, a measured one (COD 7209364) in space group I4/mmm too but with its atoms arranged differently."]}, "run_times": {"this_property": ["r²SCAN single point with electric field gradients, 2 runs (5 atoms): 48 s (1,600 k-points) and 74 s (3,087 k-points) on 4 vCPUs (Intel Xeon)."]}}